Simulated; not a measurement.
{"material": "amorphous SiO₂/largely crystalline HfO₂ with an oxide layer of 50% Ge and 50% V, at 3.6×10¹⁴ cations/cm²", "family": "thinner and thicker dipole layers between amorphous silica and largely crystalline hafnia", "design": {"dopant": "V", "codopant": "Ge", "share": 50, "cations": 4}, "added_cations_1e14_per_cm2": {"Ge": 1.81, "V": 1.81}, "method": "Learned potentials made this structure. NEP89 quenched the two films, and PET-MAD relaxed them, and then, with every mass set to 25 u, melted the middle of the stack at 5000 K, held it at 3200 K for 4.5 ps, cooled it to 1400 K in 9 ps and then to 100 K, and relaxed it. r²SCAN at 500 eV (PAW, Γ point, dipole correction) then relaxed it for up to 12 steps, towards 0.12 eV/Å. Atoms tagged 0 stayed where the potentials put them, and those tagged 2 moved as one body. The undoped stacks' and crystalline oxides' values were calculated beforehand in the DFT code, with the same PAW files. A threshold shift is the vacuum step of a blank, which is the same stack with a layer of HfO₂, less this stack's. The blank's layer has as many cations as this one. What HSE06 adds to the blank is taken from a blank with eight. No cell was tested for whether bonds still join the silica to the hafnia.", "check_against_measurements": "At this dose the method failed its check. With La, Al and Y, mean shifts from the blank were 0.165 V off, where predicting no shift gives 0.166, though the three came out in the measured order. From the stack with no layer, which wasn't the check's zero, they were 0.05 V off. The measured values were interpolated or scaled from other doses, and the other elements and quantities are unchecked at this one. No measured shift was compared for Ge. No measured shift was compared for V.", "limits": "There is no silicon channel, gate metal or fixed charge, and the layer was put at the interface by hand. The potentials have no explicit long-range electrostatics. PET-MAD's energies favour large dipoles more than r²SCAN's do, so it probably exaggerates differences between layers. The slab's free faces can set its gap. The melt's height is fixed by an assumed volume for each oxide, which the added thickness mostly repeats.", "note": "This is one small glass. Its step scatters from glass to glass by 0.6 to 1.2 V, depending on the layer, so only the mean of many is a prediction. A state's shares are as the DFT code divides it among the atoms, and another division would give other shares.", "zero_of_the_shifts": "The blank only adds HfO₂ to HfO₂, which should shift nothing, yet its vacuum step lies 0.21 ± 0.05 V from that of the stack with no layer, for an unknown cause. So the zero of these shifts is unsure by about that much, and those from the blank were mostly more negative than the measured ones. This layer's mean shift is negative from the blank and positive from the stack with no layer, so the calculation doesn't show which way it moves a threshold.", "threshold_shift_of_all_cells_V": {"mean": -0.14, "standard_error": 0.072, "cells": 121, "mean_from_the_stack_with_no_layer": 0.063}, "r2SCAN": {"vacuum_step_hafnia_less_silica_eV": -0.548, "slab_gap_eV": 2.703, "highest_filled_state_shares": {"Si": 0.0, "O": 0.95, "Hf": 0.04, "Ge": 0.0, "V": 0.0}, "lowest_empty_state_shares": {"Si": 0.0, "O": 0.26, "Hf": 0.03, "Ge": 0.0, "V": 0.71}, "threshold_shift_V": 0.049, "largest_force_left_eV_per_angstrom": 0.088, "dopants": {"Ge": {"effective_coordination_number": 4.41, "oxygen_bond_angstrom": 1.798, "share_of_its_oxygens_on_Si": 0.12, "share_of_its_oxygens_on_Hf": 0.75}, "V": {"effective_coordination_number": 3.64, "oxygen_bond_angstrom": 1.705, "share_of_its_oxygens_on_Si": 0.25, "share_of_its_oxygens_on_Hf": 0.75}}, "Si_O_Si_bridges": 43, "oxygens_on_one_Si": 10, "O_O_bonds": 0}, "structure_from_the_learned_potentials": {"cell_angstrom": [10.5, 10.5, 29.0], "elements": "Si O O Si Si Si Si O O Si Si O Si O O O O O O Si O O Si O O O O Si O Si O Si O O O O O O Si O O O Si O Si O Si Si O Si O Si Si O O Si O O O O O O O Si O Si O O O O O O O O O O Hf O O O O O O Hf Hf O Hf Hf Hf Hf O Hf O O Hf Hf Hf O O O O O O Hf Hf O O O O O O O Hf O O Hf O O O O O Hf O Hf O O O O O O O Hf O Hf O Hf Hf O O O Hf O Hf Hf O O O O Ge O O O O O Ge V V", "tags": "1110011111001010100011011001101010001010101110000111001010011011011101011112112112111111121112112111212211211121221112212111221212211211211122111111111111111", "positions_angstrom": [[9.873, 0.431, 13.607], [4.766, 5.112, 10.272], [2.664, 0.477, 11.323], [3.596, 3.694, 6.567], [5.059, 10.08, 8.387], [7.877, 4.67, 11.959], [4.595, 2.229, 14.237], [9.5, 0.046, 12.092], [0.722, 4.467, 13.993], [1.407, 7.357, 11.598], [6.963, 6.134, 8.155], [6.933, 4.547, 8.445], [9.538, 9.427, 10.957], [4.485, 0.013, 5.177], [5.884, 7.167, 11.667], [4.47, 0.942, 7.691], [10.058, 2.052, 13.55], [0.477, 1.61, 7.834], [4.698, 9.013, 7.239], [1.615, 8.083, 7.026], [1.572, 7.074, 13.22], [10.152, 5.701, 9.308], [4.222, 6.594, 6.52], [0.09, 3.847, 11.384], [8.041, 3.626, 10.721], [10.227, 4.294, 7.176], [6.672, 10.283, 8.554], [3.458, 9.581, 11.082], [1.924, 2.663, 12.68], [5.058, 1.201, 6.174], [6.301, 4.684, 12.373], [3.952, 9.093, 5.776], [9.915, 10.258, 9.618], [4.401, 7.62, 5.239], [2.312, 8.982, 5.817], [0.42, 6.954, 6.954], [6.662, 1.816, 19.065], [8.428, 6.353, 7.452], [4.466, 3.635, 9.644], [5.656, 6.439, 7.262], [0.042, 8.182, 11.296], [4.059, 3.789, 8.115], [3.061, 1.989, 11.762], [3.313, 2.888, 10.474], [7.239, 3.251, 9.372], [4.502, 2.638, 5.723], [7.608, 0.792, 7.655], [0.862, 3.185, 7.651], [8.03, 2.126, 8.526], [7.308, 7.361, 10.883], [0.263, 6.272, 16.336], [0.677, 4.769, 10.171], [9.959, 5.845, 7.693], [2.048, 3.235, 6.551], [8.042, 8.776, 10.998], [10.395, 0.1, 8.088], [6.898, 7.174, 9.351], [1.39, 3.783, 9.078], [3.802, 5.15, 5.919], [4.424, 9.735, 9.811], [4.238, 0.62, 14.688], [8.996, 0.065, 7.226], [3.457, 5.994, 15.63], [5.183, 5.685, 11.742], [0.916, 9.347, 7.827], [0.397, 3.258, 12.883], [5.778, 2.688, 9.78], [6.509, 0.125, 12.881], [6.688, 1.162, 6.339], [1.581, 5.895, 10.911], [2.917, 7.122, 7.435], [8.262, 6.166, 11.414], [9.266, 0.35, 18.854], [8.285, 8.458, 17.125], [7.925, 1.821, 16.755], [6.785, 0.328, 23.823], [9.49, 5.559, 14.782], [2.238, 4.002, 16.969], [8.715, 6.105, 22.183], [5.687, 6.294, 17.307], [1.474, 3.569, 19.257], [9.979, 4.064, 21.442], [7.596, 6.348, 15.374], [0.243, 4.214, 17.525], [9.913, 7.519, 17.917], [0.572, 8.852, 19.037], [0.59, 0.05, 17.826], [5.117, 7.033, 19.265], [0.255, 2.449, 20.526], [5.313, 5.905, 22.693], [9.177, 7.624, 20.03], [5.571, 2.357, 20.89], [3.951, 5.251, 18.899], [3.626, 9.496, 22.651], [4.083, 9.672, 16.405], [10.375, 5.995, 20.877], [7.652, 7.683, 21.477], [4.091, 0.043, 19.936], [8.767, 10.359, 14.652], [2.894, 8.609, 15.314], [6.698, 4.906, 23.667], [4.719, 8.676, 18.001], [0.418, 7.606, 21.947], [5.545, 9.947, 22.633], [2.707, 5.198, 14.082], [6.545, 8.487, 19.848], [7.459, 2.771, 21.733], [6.187, 6.198, 20.859], [9.394, 3.109, 18.969], [1.488, 0.939, 19.569], [2.037, 2.568, 21.568], [0.124, 5.774, 18.863], [2.79, 0.64, 21.395], [6.111, 7.975, 22.803], [0.634, 2.012, 17.244], [5.782, 10.196, 19.089], [3.728, 3.528, 14.643], [6.431, 0.36, 21.016], [4.671, 4.192, 21.67], [4.385, 2.567, 17.012], [3.559, 6.636, 23.195], [3.002, 4.24, 20.536], [2.531, 8.295, 10.905], [1.028, 8.425, 14.78], [8.594, 9.362, 22.094], [9.938, 0.896, 21.538], [2.633, 0.257, 17.251], [8.95, 2.492, 23.772], [0.774, 10.162, 13.949], [1.886, 5.731, 21.16], [4.506, 1.382, 22.219], [7.993, 8.634, 15.252], [9.079, 4.342, 16.299], [8.228, 1.02, 22.654], [5.719, 0.369, 17.084], [10.252, 9.36, 20.874], [8.352, 4.147, 22.868], [6.296, 3.981, 16.922], [0.276, 9.003, 16.562], [3.964, 2.61, 19.632], [2.509, 7.764, 21.951], [1.504, 9.695, 21.699], [2.636, 2.2, 18.023], [4.204, 4.706, 16.933], [9.526, 7.629, 14.359], [3.895, 5.704, 12.661], [3.661, 7.62, 20.399], [4.44, 2.012, 12.631], [8.352, 1.805, 18.427], [8.78, 4.419, 13.25], [8.152, 6.0, 18.142], [6.079, 2.325, 14.845], [5.918, 8.944, 14.906], [4.249, 9.254, 12.463], [6.165, 2.102, 16.617], [7.218, 5.526, 16.889], [5.292, 9.983, 13.631]]}, "structure_after_r2SCAN": {"cell_angstrom": [10.5, 10.5, 29.0], "elements": "Si O O Si Si Si Si O O Si Si O Si O O O O O O Si O O Si O O O O Si O Si O Si O O O O O O Si O O O Si O Si O Si Si O Si O Si Si O O Si O O O O O O O Si O Si O O O O O O O O O O Hf O O O O O O Hf Hf O Hf Hf Hf Hf O Hf O O Hf Hf Hf O O O O O O Hf Hf O O O O O O O Hf O O Hf O O O O O Hf O Hf O O O O O O O Hf O Hf O Hf Hf O O O Hf O Hf Hf O O O O Ge O O O O O Ge V V", "tags": "1110011111001010100011011001101010001010101110000111001010011011011101011112112112111111121112112111212211211121221112212111221212211211211122111111111111111", "positions_angstrom": [[9.988, 0.56, 13.621], [4.804, 5.175, 10.237], [2.774, 0.522, 11.297], [3.596, 3.694, 6.567], [5.059, 10.08, 8.387], [7.905, 4.759, 11.96], [4.677, 2.427, 14.196], [9.602, 0.1, 12.125], [0.835, 4.589, 13.973], [1.455, 7.419, 11.659], [6.963, 6.134, 8.155], [6.933, 4.547, 8.445], [9.592, 9.48, 10.991], [4.485, 0.013, 5.177], [5.902, 7.239, 11.628], [4.47, 0.942, 7.691], [10.118, 2.189, 13.552], [0.477, 1.61, 7.834], [4.698, 9.013, 7.239], [1.615, 8.083, 7.026], [1.627, 7.193, 13.296], [10.178, 5.717, 9.303], [4.222, 6.594, 6.52], [0.149, 3.92, 11.417], [8.075, 3.676, 10.739], [10.227, 4.294, 7.176], [6.672, 10.283, 8.554], [3.555, 9.615, 11.126], [1.976, 2.63, 12.669], [5.058, 1.201, 6.174], [6.319, 4.761, 12.352], [3.952, 9.093, 5.776], [9.95, 10.287, 9.631], [4.401, 7.62, 5.239], [2.312, 8.982, 5.817], [0.42, 6.954, 6.954], [6.876, 2.275, 19.1], [8.428, 6.353, 7.452], [4.5, 3.685, 9.64], [5.656, 6.439, 7.262], [0.095, 8.232, 11.317], [4.059, 3.789, 8.115], [3.142, 2.031, 11.758], [3.342, 2.981, 10.496], [7.267, 3.265, 9.394], [4.502, 2.638, 5.723], [7.608, 0.792, 7.655], [0.862, 3.185, 7.651], [8.03, 2.126, 8.526], [7.327, 7.435, 10.842], [0.542, 6.714, 16.187], [0.719, 4.814, 10.178], [9.959, 5.845, 7.693], [2.048, 3.235, 6.551], [8.088, 8.835, 11.0], [10.395, 0.1, 8.088], [6.917, 7.227, 9.311], [1.39, 3.783, 9.078], [3.802, 5.15, 5.919], [4.469, 9.699, 9.813], [4.378, 0.845, 14.726], [8.996, 0.065, 7.226], [3.884, 6.21, 15.543], [5.203, 5.756, 11.71], [0.916, 9.347, 7.827], [0.533, 3.343, 12.902], [5.798, 2.72, 9.804], [6.67, 0.284, 12.914], [6.688, 1.162, 6.339], [1.59, 5.969, 10.931], [2.917, 7.122, 7.435], [8.274, 6.228, 11.345], [9.459, 0.815, 18.845], [8.433, 8.756, 17.122], [8.09, 2.246, 16.751], [6.988, 0.807, 23.866], [9.64, 5.829, 14.716], [2.485, 4.459, 17.01], [8.918, 6.584, 22.226], [5.937, 6.714, 17.42], [1.689, 4.025, 19.293], [10.182, 4.543, 21.485], [7.746, 6.625, 15.384], [0.499, 4.64, 17.558], [10.086, 7.958, 17.974], [0.748, 9.325, 19.094], [0.798, 0.478, 17.846], [5.32, 7.51, 19.339], [0.454, 2.922, 20.564], [5.516, 6.384, 22.736], [9.375, 8.076, 20.057], [5.776, 2.834, 20.928], [4.128, 5.766, 18.987], [3.829, 9.975, 22.694], [4.23, 10.012, 16.449], [10.582, 6.468, 20.912], [7.855, 8.162, 21.52], [4.3, 0.572, 19.963], [8.856, 10.59, 14.684], [3.012, 8.855, 15.488], [6.9, 5.385, 23.71], [4.927, 9.121, 18.078], [0.62, 8.084, 21.99], [5.748, 10.426, 22.676], [2.837, 5.384, 14.164], [6.752, 8.972, 19.905], [7.662, 3.25, 21.776], [6.396, 6.673, 20.905], [9.594, 3.561, 18.992], [1.692, 1.407, 19.609], [2.24, 3.047, 21.611], [0.378, 6.246, 18.862], [2.992, 1.118, 21.438], [6.314, 8.454, 22.846], [0.861, 2.467, 17.302], [5.987, 10.671, 19.124], [3.667, 3.615, 14.525], [6.634, 0.839, 21.058], [4.874, 4.67, 21.712], [4.59, 3.022, 17.031], [3.762, 7.115, 23.238], [3.199, 4.713, 20.591], [2.62, 8.332, 11.012], [1.151, 8.565, 14.93], [8.797, 9.841, 22.137], [10.141, 1.375, 21.581], [2.827, 0.68, 17.291], [9.153, 2.971, 23.815], [0.869, 10.287, 14.006], [2.089, 6.21, 21.203], [4.709, 1.861, 22.262], [8.086, 8.88, 15.256], [9.34, 4.758, 16.345], [8.43, 1.499, 22.696], [5.879, 0.785, 17.104], [10.461, 9.837, 20.932], [8.555, 4.626, 22.911], [6.53, 4.384, 16.942], [0.42, 9.399, 16.635], [4.187, 3.116, 19.656], [2.712, 8.242, 21.994], [1.707, 10.174, 21.742], [2.858, 2.622, 18.073], [4.467, 5.144, 17.064], [9.607, 7.895, 14.329], [3.901, 5.775, 12.618], [3.863, 8.131, 20.448], [4.544, 2.062, 12.606], [8.544, 2.27, 18.422], [8.793, 4.659, 13.288], [8.422, 6.367, 18.197], [6.147, 2.666, 14.817], [5.995, 9.204, 14.973], [4.397, 9.391, 12.5], [6.326, 2.491, 16.582], [7.444, 5.92, 16.957], [5.414, 10.198, 13.643]]}, "run_times": ["melt and quench of 2 cells with the learned potential PET-MAD, 64 runs (157 atoms): 1,964 to 4,456 s each on 4 vCPUs (AMD EPYC, Intel Xeon).", "r²SCAN relaxation, 128 runs (157 atoms): 90 to 927 s each on 16 vCPUs (AMD EPYC, Intel Xeon).", "HSE06 single point, 4 runs (157 atoms): 409 to 701 s each on 16 vCPUs (AMD EPYC)."]}